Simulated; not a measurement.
{"formula": "Ca2AmSbO6", "space_group": "Pc", "property": "Mössbauer parameters", "of": {"nucleus": "121Sb"}, "method": {"name": "r²SCAN", "program": "dft", "known_error": "In our tests its isomer shifts missed 16 measured ones by 0.5 mm/s on average, and its quadrupole couplings missed 83 measured ones of various elements, three of them Sb's, by 10% in the median."}, "notes": ["The parameters are for atoms at rest. Velocities are for the γ ray of 37.13 keV. The coupling is eQVzz, for the ground level's tabulated quadrupole moment Q of −543 mb (Stone, IAEA, INDC(NDS)-0833, 2021).", "The hyperfine field rests on the calculated magnetic order, leaves out its orbital and dipolar parts, and isn't given as a value. At Sb in Pd₂MnSb it was 15% too large (Phys. Rev. C 13, OSTI 7362589).", "The isomer shift is against InSb, from the density at the nucleus by a straight line that is fitted to the measured shifts of 16 sites. In our tests that line put InSb itself at +0.47 mm/s, and not at zero. How well it ranks similar crystals hasn't been tested.", "Spin–orbit coupling is left out, which can move the gradients at and beside Am and Sb. In our tests it moved some heavy elements' by next to nothing, and Bi's in Bi₂Se₃ by over half.", "The gradients are those of the magnetic state, whose order, uneven filling of the orbitals or slight distortion can give a site a gradient or an asymmetry that the structure's symmetry forbids.", "The remaining notes are on the crystal's structure and ground state.", "Nearly all the compounds of Am from which the hull is built are copies of like elements' compounds, so a missing competing phase is likelier than usual.", "A partly filled 5f shell has several states in r²SCAN, and a calculation can end in one that is up to 0.1 eV per atom above the lowest, with another gap and another ranking of the magnetic orders. In our tests against measurement, r²SCAN bound trivalent americium too weakly, by about 0.8 eV for each Am atom, and tetravalent by 0.4. So it can make americium divalent where it really isn't.", "The ground state's moments on americium are the spins alone, without the orbital moments that spin–orbit coupling brings. In trivalent americium, the usual kind, the orbital moment cancels the spin, so americium may really have no moment.", "r²SCAN puts the filled 5f levels of americium too high and the empty ones too low, so the real gap may be much wider than r²SCAN's, as it was by 1.5 to 2 eV in our tests of three dioxides.", "With spin–orbit coupling a gap in r²SCAN is usually too narrow, so it needn't be nearer the real one than the gap without.", "r²SCAN can choose the wrong magnetic order, or give one to a crystal that really has none."], "caution": "The crystal's structure or ground state is in some doubt; see the notes after the results.", "structure": {"cell": {"a": 5.622, "b": 5.877, "c": 9.83, "beta": 124.46}, "sites": [["Ca", "2a", 0, 0.1974, 0], ["Ca", "2a", 0.2326, 0.2471, 0.746], ["Am", "2a", 0.4664, 0.306, 0.4916], ["Sb", "2a", 0.7323, 0.2479, 0.2455], ["O", "2a", 0.0788, 0.0767, 0.2992], ["O", "2a", 0.3931, 0.4245, 0.1975], ["O", "2a", 0.4995, 0.0386, 0.6774], ["O", "2a", 0.6145, 0.3027, 0.0155], ["O", "2a", 0.8427, 0.1916, 0.4755], ["O", "2a", 0.9728, 0.4689, 0.814]], "relaxed_in": "r²SCAN", "starting_structure": "a guess, made by putting other elements into another crystal's structure, with its cell estimated from like compounds, by learned potentials and a fit to DFT's volumes"}, "values": {"sites": {"Sb": {"isomer_shift_mm_per_s": 8.16, "quadrupole_coupling_mm_per_s": 1.12, "Vzz_1e21_V_per_m2": -2.55, "asymmetry": 0.69, "Vzz_axis": "towards a neighbouring O", "contact_hyperfine_field_T": null}}}, "ground_state": {"method": "r²SCAN", "program": "dft", "energy_above_hull_meV_per_atom": 0, "magnetic_order": "ferromagnetic", "kind_of_order_is_decided_in_this_method": false}, "notes_on_the_results": {"notes": ["At Sb the calculation gives a contact hyperfine field of +12.8 T, counted as positive along the crystal's net spin moment.", "By Löwdin's projections, Sb's valence shell holds 0.95 s and 1.79 p electrons, of which the p orbital along the axis of Vzz holds 0.60 electrons, and the two across it 0.60 each on average. These counts move charge from anions to cations, so they compare only between sites with like neighbours, and to about 0.03 electron. In our tests an imbalance of under 0.2 electron followed the gradient poorly. In a few test crystals an s electron was worth about −19 mm/s of shift, and a p electron +1.", "The remaining notes are on the crystal's structure and ground state.", "The magnetic order is undecided, since the lowest states are too close to rank with confidence."]}, "run_times": {"this_property": ["r²SCAN single point with electric field gradients (20 atoms, 192 k-points, spin-polarised): 2.8 min on 16 vCPUs (Intel Xeon).", "r²SCAN single point (20 atoms, 192 k-points, spin-polarised): 98 s on 16 vCPUs (Intel Xeon).", "Together these used 70 vCPU-minutes."]}}